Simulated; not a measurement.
{"formula": "Fe3Ga2", "space_group": "R-3m", "property": "relaxed structure and formation energy", "method": {"name": "r²SCAN", "program": "dft", "known_error": "On magnetic metals in our tests, it missed measured formation enthalpies by 0.08 eV per atom and volumes by 2% on average. Its competing phases and elements may have used one too. Put on one zero, their energies agreed within 0.13 meV per atom in nine of ten, but about one magnetic run in fifty ended in another state."}, "notes": ["A learned potential took the relaxation's first steps, and DFT finished it. No distortion of lower symmetry was looked for, except any that an order of spins or orbitals brings, so the crystal may be unstable against one.", "The hull is built from a list of measured and predicted phases of these elements, in the same method. Most of those were relaxed by a learned potential and then loosely by DFT, which in a few left the potential's cell as it was.", "In our tests the cohesive energies of 22 transition metals missed by 0.4 eV per atom on average, and a compound carries its elements' errors in proportion.", "The states at the Fermi level are averaged over about 0.1 eV.", "A label such as Ga1 counts that element's sites, in the structure's order.", "The formation energy is relative to ferromagnetic bcc Fe and α-Ga.", "r²SCAN puts the magnetic metals Cr, Fe and Co too low in energy beside many of their compounds, so one that has been made can seem unstable, most of all where that element is among its competing phases. In our tests, the formation energies of CoSb, Co₂P, Zr₂Co, HfCo₂, FeGe, FeSi and Cr₃Si lay about 0.1 to 0.2 eV per atom above measured ones, but those of Pt's alloys with Cr or Fe (CrPt₃, FePt, FePt₃ and Fe₃Pt) lay about as far below.", "r²SCAN can give a metal moments that are too large, or that the real one lacks, and can choose the wrong order."], "structure": {"cell": {"a": 5.002, "c": 18.969}, "sites": [["Fe", "18h", 0.1651, 0.8349, 0.4435], ["Ga", "6c", 0, 0, 0.1039], ["Ga", "6c", 0, 0, 0.3317]], "relaxed_in": "r²SCAN", "before_relaxation": {"source": "a calculated one, made by putting other elements into a structure from the Materials Project or the Crystallography Open Database and relaxing it with the learned potential PET-OMat", "space_group": "R-3m", "cell": {"a": 5.024, "c": 18.679}, "sites": [["Fe", "18h", 0.1653, 0.8347, 0.4445], ["Ga", "6c", 0, 0, 0.101], ["Ga", "6c", 0, 0, 0.3329]]}}, "values": {"formation_energy_eV_per_atom": -0.056, "energy_above_hull_meV_per_atom": 64, "cohesive_energy_eV_per_atom": 3.99, "band_gap_eV": 0.0, "states_at_fermi_level_per_eV_per_atom": 0.48, "unenhanced_sommerfeld_coefficient_mJ_per_K2_per_mol_of_atoms": 1.12, "density_g_per_cm3": 7.44, "volume_Å3_per_atom": 13.7, "magnetic_order": "ferromagnetic", "kind_of_order_is_decided_in_this_method": true, "net_moment_μB_per_formula_unit": 6.53, "dimensions_of_bonding": 3, "is_polar": false, "nearest_neighbours_Å": {"Fe–Fe": 2.48, "Fe–Ga": 2.5}, "neighbours": {"Fe": "6 Fe (2 at 2.48, 2 at 2.52 and 2 at 2.58 Å) and 5 Ga at 2.50 to 2.69 Å", "Ga1": "9 Fe (6 at 2.50 and 3 at 2.69 Å)", "Ga2": "6 Fe (3 at 2.52 and 3 at 2.56 Å) and 3 Ga at 2.89 Å"}, "lowest_mixture_of_other_formulas": [{"formula": "Fe3Ga", "space_group": "Pm-3m", "share_of_atoms": 0.7, "formation_energy_eV_per_atom": -0.126, "structure_is_from": "the Materials Project"}, {"formula": "FeGa3", "space_group": "P4_2/mnm", "share_of_atoms": 0.3, "formation_energy_eV_per_atom": -0.103, "structure_is_from": "the Materials Project"}], "energy_above_that_mixture_meV_per_atom": 64}, "notes_on_the_results": {"notes": ["Another structure of this formula, one from Alexandria in space group R-3m too but with its atoms arranged differently, lies 15 meV per atom below the crystal. That structure has a formation energy of −0.070 eV per atom and 12.6 Å³ per atom, and is listed with 5 atoms in its primitive cell. On its own mesh of k-points, that structure's gap is zero in r²SCAN."]}, "run_times": {"relaxation_and_ground_state": ["The learned potential PET-OMat, first guess at the structure, which DFT may not use (10 atoms): 9 s on 4 vCPUs (AMD EPYC).", "r²SCAN single point, 15 runs: from 5 s (10 atoms, 108 k-points, spin-polarised) to 1.8 min (20 atoms, 400 k-points, spin-polarised) on 4 vCPUs, summing to 8.4 min.", "r²SCAN single point (20 atoms, 200 k-points, spin-polarised, light settings): 3 s on one H100 GPU.", "r²SCAN relaxation, 3 runs (spin-polarised): from 56 s (10 atoms, 320 k-points, 7 steps) to 6.3 min (10 atoms, 320 k-points, 9 steps) on 4 vCPUs, summing to 8.2 min.", "r²SCAN single point with band energies (10 atoms, 800 k-points, bands at 168 k-points, spin-polarised): 1.7 min on 4 vCPUs (Intel Xeon Platinum 8488C).", "Together these used 74 vCPU-minutes and 3 s of an H100."]}}